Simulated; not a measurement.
{"formula": "BaV8O21", "space_group": "P-1", "property": "point defect", "of": {"defect": "Si on V's site", "site": ["V", "2i", 0.4553, 0.1803, 0.0753]}, "method": {"name": "r²SCAN supercell at one k-point, searched from several starting structures in PBEsol, relaxed in VASP, given its energies by single points in our DFT code, corrected for its size, and set against HSE06's band edges", "program": "VASP 6.6.1 for the supercells' structures, with our DFT code for their energies, our DFT code for the band edges and the permittivity, and pydefect 0.10.1 for the correction", "known_error": "Twenty-four acceptors' levels were 0.26 eV from measured ones on average, and mostly too deep; formation energies were 0.5 eV off for Schottky and Frenkel pairs, nearly all in halides, and a like calculation of neutral oxygen vacancies was 0.8 eV off. All those tests but the oxygen vacancies' had VASP's energies for the supercells, and not our DFT code's. The cells weren't relaxed again in our DFT code, which would usually change the energies only slightly. A capture's relaxation and emission peak are more sensitive to that."}, "notes": ["But for a few atoms, the crystal's cell is nearly 2 copies of a smaller one. The smaller cell's bands and phonon branches are folded into this one's zone, so a gap may be direct, or a state or mode lie at Γ, only by that folding.", "The remaining notes are on the crystal's structure and ground state.", "The gap in r²SCAN is typically 20 to 30% too narrow, by our tests."], "caution": "Some of these results are doubtful; see the notes after them.", "values": {"host_band_gap_eV": 2.41, "stable_charges": [2, 1, 0, -1], "further_charges_may_be_stable": true, "transition_levels": [{"charges": "+2/+1", "above_valence_band_eV": 1.28, "below_conduction_band_eV": 1.13}, {"charges": "+1/0", "above_valence_band_eV": null, "below_conduction_band_eV": null}, {"charges": "0/-1", "above_valence_band_eV": 1.55, "below_conduction_band_eV": 0.87}], "formation_energy_with_fermi_level_at_valence_band_top_eV": {"+2": -0.17, "+1": null, "0": 2.61, "-1": 4.16}, "formation_energy_with_fermi_level_in_mid_gap_eV": null, "growth_for_these_energies": {"favours_the_defect": "most", "chemical_potentials_from_elements_at_0_K_eV": {"Si": -6.86, "V": -5.92}, "in_equilibrium_with": ["the phases into which the crystal would decompose, in its place", "O₂ gas at 1000 K and 1 bar", "solid V₂O₅ from our own calculations", "solid SiO₂ from the Materials Project"]}, "unpaired_electrons": {"+2": 1, "+1": null, "0": 1, "-1": 0}, "capture_of_a_carrier": {"charge_before": -1, "captures": "hole", "zero_phonon_line_eV": 1.55, "relaxation_energy_eV": null, "mean_phonon_energy_meV": null, "huang_rhys_factor": null, "classical_barrier_to_nonradiative_capture_eV": null, "emission_peak_if_radiative_eV": null, "emission_width_at_300_K_eV": null}}, "structure": {"cell": {"a": 7.108, "b": 7.745, "c": 14.863, "alpha": 89.04, "beta": 89.86, "gamma": 76.87}, "sites": [["Ba", "2i", 0.2364, 0.053, 0.689], ["V", "2i", 0.0445, 0.8197, 0.9249], ["V", "2i", 0.083, 0.6637, 0.5214], ["V", "2i", 0.0712, 0.6195, 0.7293], ["V", "2i", 0.1568, 0.3772, 0.9275], ["V", "2i", 0.3426, 0.625, 0.0725], ["V", "2i", 0.4306, 0.3813, 0.269], ["V", "2i", 0.4117, 0.3397, 0.4762], ["V", "2i", 0.4553, 0.1803, 0.0753], ["O", "1a", 0, 0, 0], ["O", "1d", 0.5, 0, 0], ["O", "2i", 0.0249, 0.9098, 0.8264], ["O", "2i", 0.0319, 0.8154, 0.4455], ["O", "2i", 0.0639, 0.7698, 0.6242], ["O", "2i", 0.0959, 0.6111, 0.0335], ["O", "2i", 0.1071, 0.5716, 0.8587], ["O", "2i", 0.1423, 0.4236, 0.4667], ["O", "2i", 0.1325, 0.4251, 0.6878], ["O", "2i", 0.1727, 0.3335, 0.2611], ["O", "2i", 0.1913, 0.2344, 0.0492], ["O", "2i", 0.1931, 0.2236, 0.8555], ["O", "2i", 0.303, 0.7777, 0.1427], ["O", "2i", 0.3086, 0.765, 0.9514], ["O", "2i", 0.321, 0.6861, 0.7428], ["O", "2i", 0.3526, 0.5862, 0.523], ["O", "2i", 0.3907, 0.5706, 0.3123], ["O", "2i", 0.3927, 0.4274, 0.1408], ["O", "2i", 0.4026, 0.3872, 0.9652], ["O", "2i", 0.4324, 0.191, 0.5536], ["O", "2i", 0.4489, 0.2289, 0.3752], ["O", "2i", 0.4837, 0.0892, 0.1734]], "relaxed_in": "r²SCAN", "starting_structure": "a calculated one from the Materials Project"}, "ground_state": {"method": "r²SCAN", "program": "our DFT code", "energy_above_hull_meV_per_atom": 9, "magnetic_order": "none"}, "notes_on_the_results": {"notes": ["Charges from +3 to −1 were calculated, in a supercell of 120 atoms whose images lie 9.2 Å apart. There, at one mean-value k-point, away from Γ, VASP relaxed 19 defect structures with PBEsol, and then, with r²SCAN, the best at each charge that the defect held. A relaxation stops, often at its first step in the second functional, once it is predicted to gain under 4 meV more in the first or 8 meV in the second, and that gain is counted. One that runs out of steps may have up to 50 meV left. The size correction (after Kumagai and Oba) uses a static permittivity of 13 to 31 by axis. Of the two sites on which it settled, it is on the one that is lowest at a charge of −1, by 0.45 eV in PBEsol. Its other charges were started only there, and on another site its levels may differ. Of the eight sites that V has, only three were calculated.", "Aligned by the mean electrostatic potential, HSE06's valence-band top lies 0.59 eV below r²SCAN's, and its conduction-band bottom 0.46 eV above r²SCAN's, whose gap is 1.37 eV with the supercell's settings. Unless it is said below, a deep level stays put while those edges move, so its depth changes by that edge's shift.", "The formation energies and levels are from single points in our DFT code with r²SCAN, at the same k-point, on the structures that VASP relaxed: the perfect cell's and the defect's at charges of +3, +2, +1, 0 and −1. The elements' energies are our DFT code's too, as the chemical potentials are. The structures, the spins, the orbitals that decide which states count and the relaxation that follows a capture are VASP's. So are r²SCAN's own gap and band edges above, and the energy by which the perfect crystal traps a carrier, which therefore compares only roughly with the energies here.", "It isn't clear whether one of its orbitals shifts with a band edge from r²SCAN to HSE06, which leaves its level (+3/+2) unsettled.", "At a charge of −1, it has 6 O at 1.64 to 1.93 Å, where V had 4 O at 1.60 to 1.87 Å. At a charge of 0, with one unpaired electron and 67% of the atoms' spin on one O, it has 6 O at 1.73 to 1.86 Å, where V had 4 O at 1.60 to 1.87 Å, and lies 0.3 Å off the site. At a charge of +1, it has 6 O at 1.75 to 1.85 Å, where V had 4 O at 1.60 to 1.87 Å, and lies 0.3 Å off the site, and one O atom has moved 1.1 Å towards the defect's site, and two O have formed a bond of 1.50 Å. At a charge of +2, with one unpaired electron and 87% of the atoms' spin on two O, it has 6 O at 1.73 to 1.83 Å, where V had 4 O at 1.60 to 1.87 Å, and lies 0.5 Å off the site, and one O atom has moved 2.3 Å off its site, and two O have formed a bond of 1.32 Å. At a charge of +3, it has 6 O at 1.73 to 1.80 Å, where V had 4 O at 1.60 to 1.87 Å, and lies 0.4 Å off the site, and one O atom has moved 2.2 Å off its site, and two O have formed a bond of 1.32 Å.", "These energies put the crystal 9 meV per atom above its competing phases of other formulas, which is within the functional's error, so it is taken as level with them, which narrows the chemical potentials' range or fixes them.", "At a charge of −1 the defect can capture a hole from the valence-band top, which frees 1.55 eV. The energy that the atoms then give to phonons is uncertain, since before they move the captured carrier may lie partly in a band, so it isn't given, and nor is what follows from it. Any error in HSE06's gap passes into these energies. The hole is taken from its band's edge, though by this method it first traps itself in this crystal, by 0.56 eV, which would lower the zero-phonon line by as much.", "It didn't settle on every site, so a lower one may have been missed.", "The energy at a charge of +3 turns on whether one of its orbitals shifts with a band edge from r²SCAN to HSE06, so neither that nor its levels are settled. Whether a charge more positive than +2 is stable isn't known, since that turns on an energy that this method can't give.", "O₂ is taken as no richer than at 1000 K and 1 bar, and all else is at 0 K. With the Fermi level near enough to the valence-band top its energy is below zero, so it would form until it had pushed the Fermi level back.", "The charges +1 and 0 are stable by 0.11 eV at most, which is within this method's error, so they may not all be stable. This Si has no valence electron left to give once the defect's charge is −1, so at +1 and +3 the further holes are on the host's atoms. Only the nearest neighbours are listed, so longer bonds may be left out. In such a compound of V, HSE06's gap may be too wide as well as too narrow, and the levels' depths err with it. The edges' error also passes into the formation energies of charged states, and of those with a shallow or localised carrier.", "With two or more holes, this defect may have a lower structure than the search found, since two O atoms can then bond, and not every pair was tried. So the values that this is likeliest to change aren't given, and the others are for the structures that were found."]}, "run_times": {"this_property": ["Our DFT code, r²SCAN single point (60 atoms, 18 k-points): 47 s on 4 vCPUs (Intel Xeon 6975P-C).", "Our DFT code, HSE06 single point (60 atoms, 12 k-points): 5.7 min on 32 vCPUs (Intel Xeon).", "Our DFT code, r²SCAN single point with band energies (60 atoms, 24 k-points, bands at 4 k-points): 18 s on 16 vCPUs (AMD EPYC).", "Our DFT code, r²SCAN DFPT Γ-point phonons, permittivity and Born charges with their ground state (60 atoms, 32 k-points, further k-points of its own for the field's response): 32 min on 16 vCPUs (AMD EPYC).", "pydefect, finite-size charge corrections, 20 runs: 2 to 5 s each on 4 vCPUs, summing to 56 s.", "Our DFT code, r²SCAN single point, 6 runs (120 atoms, 1 k-point): from 53 s to 4.5 min (spin-polarised, charged cell) on 4 vCPUs (Intel Xeon), summing to 13 min.", "Its runs, timed or not, include those on the perfect crystal, and any on an element, but not those behind its hull of competing phases."]}}